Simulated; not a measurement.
{"formula": "HfI4", "space_group": "C2/c", "property": "point defect", "of": {"defect": "Hf vacancy"}, "method": {"name": "r²SCAN+rVV10 supercell at one k-point, searched from several starting structures in PBEsol, corrected for its size, and set against HSE06's band edges", "program": "VASP 6.6.1, with our DFT code for the band edges and the permittivity, and pydefect 0.10.1 for the correction", "known_error": "This sort of defect wasn't checked systematically, but donors' levels deeper than 0.1 eV were 0.4 eV from measured ones on average, and anion vacancies' 0.6 eV, and localised holes were up to 0.8 eV too deep; formation energies were 0.5 eV off for Schottky and Frenkel pairs, nearly all in halides, and a like calculation of neutral oxygen vacancies was 0.8 eV off."}, "notes": ["Charges from +2 to −4 were calculated, in a supercell of 60 atoms whose images lie 11.8 Å apart. There, at one mean-value k-point, away from Γ, VASP relaxed 63 defect structures with PBEsol, and then, with r²SCAN+rVV10, the best at each charge that the defect held. A relaxation stops, often at its first step in the second functional, once it is predicted to gain under 4 meV more in the first or 8 meV in the second, and that gain is counted. One that runs out of steps may have up to 50 meV left. The size correction (after Kumagai and Oba) uses a static permittivity of 5.5 to 9.0 by axis.", "I₂ is taken as no richer than at 1000 K and 1 bar, and all else is at 0 K.", "The remaining notes are on the crystal's structure and ground state.", "The gap of a halide in r²SCAN+rVV10 is typically 25 to 35% too narrow, by our tests.", "With spin–orbit coupling a gap in r²SCAN+rVV10 is usually too narrow, so it needn't be nearer the real one than the gap without."], "caution": "Some of these results are doubtful; see the notes after them.", "structure": {"cell": {"a": 11.801, "b": 11.813, "c": 12.918, "beta": 116.36}, "sites": [["Hf", "8f", 0.0772, 0.1385, 0.1248], ["I", "8f", 0.0535, 0.3658, 0.115], ["I", "8f", 0.0633, 0.1161, 0.6201], ["I", "8f", 0.1742, 0.1172, 0.37], ["I", "8f", 0.1898, 0.3759, 0.8645]], "relaxed_in": "r²SCAN+rVV10", "starting_structure": "a measured one from the Crystallography Open Database"}, "values": {"host_band_gap_eV": 2.86, "stable_charges": [0, -1, -2], "transition_levels": [{"charges": "0/-1", "above_valence_band_eV": null, "below_conduction_band_eV": null}, {"charges": "-1/-2", "above_valence_band_eV": 1.68, "below_conduction_band_eV": 1.18, "kind": "hole localised at the defect"}], "formation_energy_with_fermi_level_at_valence_band_top_eV": {"+2": 5.41, "+1": 5.58, "0": 5.29, "-1": 6.49, "-2": 8.17, "-3": 11.07, "-4": 14.35}, "formation_energy_with_fermi_level_in_mid_gap_eV": 5.06, "growth_for_these_energies": {"favours_the_defect": "most", "chemical_potentials_from_elements_at_0_K_eV": {"Hf": -0.88}, "in_equilibrium_with": ["I₂ gas at 1000 K and 1 bar"]}, "opposite_growth": {"chemical_potentials_from_elements_at_0_K_eV": {"Hf": -0.65}, "in_equilibrium_with": ["solid HfI₃"], "adds_to_formation_energy_eV": 0.23}, "unpaired_electrons": {"0": 0, "-1": 1, "-2": 0}, "capture_of_a_carrier": {"charge_before": -1, "captures": "electron", "zero_phonon_line_eV": 1.18, "relaxation_energy_eV": 0.75, "mean_phonon_energy_meV": 13, "huang_rhys_factor": 59.5, "classical_barrier_to_nonradiative_capture_eV": 0.06, "emission_peak_if_radiative_eV": null, "emission_width_at_300_K_eV": null}}, "ground_state": {"method": "r²SCAN+rVV10", "program": "our DFT code", "energy_above_hull_meV_per_atom": 0, "magnetic_order": "none"}, "notes_on_the_results": {"notes": ["Aligned by the mean electrostatic potential, HSE06's valence-band top lies 0.31 eV below r²SCAN+rVV10's, and its conduction-band bottom 0.24 eV above r²SCAN+rVV10's, whose gap is 2.31 eV with the supercell's settings. These values leave out spin–orbit coupling, which narrows the ground state's gap by 0.28 eV. Unless it is said below, a deep level stays put while those edges move, so its depth changes by that edge's shift.", "The level (0/−1) isn't settled, since if the localised hole comes out too deep, it comes out too near the valence band. The crossing (0/−2) doesn't depend on that, and lies 1.44 eV above the valence-band top. At the level (−1/−2) the hole is localised on a pair of I that were 4.00 Å apart. Its energy is taken from the orbital that it empties, in the distorted cell with that orbital filled, since r²SCAN would spread it out, and moves with the valence-band top from r²SCAN to HSE06. No positive state was found to be stable in the gap (though the crossing (+2/0) lies only 0.06 eV inside the valence band).", "At a charge of −2, its 6 nearest I (at first 2.70 to 3.01 Å away) move by up to 0.2 Å outwards and 0.4 Å inwards, and two I have formed a bond of 2.68 Å. At a charge of 0, one I atom nearby moves 2.5 Å, into the empty site, and then has 4 I at 2.78 to 3.10 Å. At a charge of −1 the defect has the localised hole. It is shared by two I, which close from 4.00 to 3.38 Å and hold 50% and 40% of its orbital.", "At a charge of +2 it or the atoms near it can rearrange, but the best such structure that was found misses being stable by 0.11 eV where it comes nearest: one I atom nearby moves 3.1 Å, into the empty site, and then has 4 I at 2.89 to 3.46 Å, and 7 atoms have between them formed 6 I–I bonds of 2.89 to 3.16 Å.", "At a charge of −1 the defect can capture an electron from the conduction-band bottom, which frees 1.18 eV. The atoms then move, by 8.5 amu^½ Å in mass-weighted distance, and give 0.75 eV to phonons, so the emission peaks at 0.44 eV. Of that relaxation, 0.12 eV is the correction for the cell's size, mostly for the ions' polarisation beyond it. The motion and its forces are only those within the cell. By the forces that set off that motion, the phonons' mean energy is 13 meV, and so the Huang–Rhys factor is 59. That makes the band 0.23 eV wide at half its height in the cold, and 0.47 eV at 300 K. The two states' parabolas cross 0.06 eV up, which is the classical barrier to capture without light. Any error in HSE06's gap passes into these energies. Stiff modes rule the phonons' mean energy, so the Huang–Rhys factor is a lower bound. By these energies so much of what the capture frees goes to phonons that it would hardly give light, so its peak and width are only for information. In our tests in GaN, this method's emission peaks were 0.15 to 0.9 eV too low.", "At a charge of −2 at least one starting structure didn't settle, or rearranged the whole cell, and is left out. At a charge of −2 or above, the vacancy's holes can bond the anions around it in many ways. So further starting structures brought those anions together, or moved one towards the empty site. The most promising new structures, if any, were also relaxed in r²SCAN+rVV10, and count where it finds them clearly lower. A still lower one isn't ruled out.", "By this method a hole also traps itself in the perfect crystal, by 0.23 eV, so no more than the rest of its depth binds it to the defect.", "These numbers aren't settled, and are only for information. Counted from the valence-band top, the runs put the level (0/−1) at 1.19 eV.", "The size correction reaches 3.4 eV, so the energy at a charge of −3 and −4 is less sure. The charge −1 is stable by only 0.24 eV, which is within this method's error, so it may not be stable at all. At a charge of 0 it has in effect become I on Hf's site beside a vacancy of I. No barrier to that change was calculated, so a plain vacancy may persist, with other levels. Only the nearest neighbours are listed, so longer bonds may be left out. HSE06 often makes so wide a gap too narrow, by a few tenths of an eV or, in the widest, by over 2 eV, so levels may lie further from one edge or both than is given, and one just inside the true gap may be missed. The edges' error also passes into the formation energies of charged states, and of those with a shallow or localised carrier.", "The remaining notes are on the crystal's structure and ground state.", "The ground state's band edges weren't searched for again with spin–orbit coupling, so its gap with that may be too wide."]}, "run_times": {"this_property": ["Our DFT code, r²SCAN single point (20 atoms, 12 k-points): 16 s on 4 vCPUs (AMD EPYC).", "Our DFT code, r²SCAN single point (20 atoms, 75 k-points): 20 s on 16 vCPUs (AMD EPYC).", "Our DFT code, r²SCAN single point with band energies, 2 runs (20 atoms): 16 s (30 k-points, bands at 4 k-points) and 37 s (12 k-points, bands at 42 k-points) on 16 vCPUs.", "Our DFT code, r²SCAN single point with band energies (20 atoms, 12 k-points, bands at 5 k-points): 25 s on 4 vCPUs (AMD EPYC).", "Our DFT code, HSE06 single point with band energies (20 atoms, 12 k-points, bands at 1 k-point): 6.4 min on 32 vCPUs (Intel Xeon).", "Our DFT code, r²SCAN DFPT Γ-point phonons, permittivity and Born charges with their ground state (20 atoms, 24 k-points, further k-points of its own for the field's response): 4.4 min on 16 vCPUs (Intel Xeon).", "pydefect, finite-size charge corrections, 62 runs: 2 to 5 s each on 4 vCPUs, summing to 2.6 min.", "Its runs, timed or not, include those on the perfect crystal, and any on an element, but not those behind its hull of competing phases."]}}